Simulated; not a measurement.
{"formula": "GeSi", "crystal": "ordered SiGe", "space_group": "F-43m", "property": "how much a point defect lowers the lattice thermal conductivity", "of": {"defect": "Er on Ge's site", "site": "4a (0, 0, 0)", "charge": 1, "unpaired_electrons": 0, "guest's_distance_from_that_site_in_r²SCAN_Å": 0.83, "masses_amu": {"Er": 167.3, "Ge": 72.6}, "1e20_per_cm3_as_percent_of_the_atoms": 0.21}, "series": ["Defects on Ge's site in ordered SiGe, at a charge of +1, as scatterers of heat", "Er on Ge's site in ordered SiGe, at each charge, as a scatterer of heat", "Er on Ge's site in different crystals, at a charge of +1, as a scatterer of heat"], "method": {"programs": "VASP 6.6.1 for the forces, phono3py 4.13 for three-phonon scattering and the Boltzmann equation, FourPhonon 1.3 for four-phonon scattering, and our own scripts for the sum over the three lowest branches, isotope scattering (by Tamura's formula), relaxations, force constants and T-matrix", "steps": ["The defect's spin and starting structure were taken from a separate search of ours in VASP, among several structures. By that search's energies in r²SCAN, set against HSE06's band edges, this is its stable charge for Fermi levels from 0 to 0.22 eV above the valence-band top, in a gap of 1.09 eV.", "It was relaxed in r²SCAN in supercells of 64 and 216 sites, and from r²SCAN's structure in HSE06 and in PBEsol in 64, each at that method's own lattice constants, in a uniform background charge. Since one k-point can distort a defect in the small supercell, r²SCAN relaxed it there with 4 symmetric ones, and the force that one alone then leaves was taken out of the other two methods' relaxations. Its distances and stretching constants are given for the large supercell in r²SCAN, and for the small one in the other two.", "In each of those, force constants were calculated for the guest and its first neighbours, and for any far-moved or spin-bearing atoms and their neighbours, by moves of ±0.02 Å, with symmetry used for equivalent atoms. In r²SCAN's small supercell that was done for the nearest 19 atoms, out to about the second neighbours, and every method takes the outer ones' part from there. HSE06 and PBEsol take the change from the small supercell to the large one from r²SCAN. Further out, to about 11 Å, the change in the force constants comes from the defect's strain and the pure crystal's third-order constants.", "Each phonon's rate of scattering is the T-matrix's, which holds to all orders for one defect in an endless crystal (after Mingo and others, 2010). It's averaged over the defect's orientations, multiplied by the concentration, and added to the phonon's other rates. A rate that is given for a frequency is a weighted mean over the phonons within about 12% of it, each scaled to it as the fourth power (or within about 20% and as the square, for the pure crystal's). So near a sharp resonance it can be far from the rate at that very frequency. Mass and bonds interfere, so their separate parts don't add up to the whole. A resonance here is a frequency at which one scattering channel's phase shift rises through an odd multiple of π/2, where that channel scatters as strongly as it can. It may be sharp or very broad, and is counted only if the shift goes on by at least 0.1π before it falls back. The shifts are found with the crystal's spectrum smoothed over about 0.2% of its highest frequency, so a resonance that needs a sharper feature of that spectrum, such as a flat band's edge, isn't counted. In 200 tests on coarser grids of frequencies and wavevectors, 96% gave the same result within 3%. In the others the lowest resonance moved by up to 60%, or was found on only one grid.", "The pure crystal was relaxed in each method, at 0 K and with no thermal expansion. HSE06's was relaxed in r²SCAN with the hybrid's change in the forces and stress added, as found in a supercell of 64 atoms.", "Its harmonic force constants come from moving each atom by ±0.02 Å, in r²SCAN in a supercell of 216 atoms. HSE06's and PBEsol's are those, plus the method's own difference from r²SCAN in 64 atoms. Each supercell has one k-point, away from Γ, and a cutoff of 420 eV. The host's Ge has its d shell in the PAW core. The dipoles' long-range part has VASP's Born charges in PBEsol, and the electronic permittivity in r²SCAN from our DFT code.", "Its third- and fourth-order constants were fitted to the forces in small, randomly shaken supercells, in r²SCAN and in PBEsol. HSE06 has no fit of its own. It takes r²SCAN's, with the third order multiplied by 1.01, the ratio of the two methods' cubic forces in one shaken supercell.", "The conductivity is the lattice's alone, with three-phonon, four-phonon and natural isotope scattering, and is a mean over directions unless one is named. Relaxation times were summed over a mesh of 29,791 wavevectors, except in the three lowest branches, which our own script summed over 6,000 distinct ones that crowd towards Γ. There the three- and four-phonon rates are interpolated, with the three-phonon ones near Γ calculated on meshes two and four times as fine. For longer waves than were calculated, both are taken to fall as the square of the frequency. What the full solution of the Boltzmann equation adds to the relaxation times' result was taken from a mesh of 9,261 wavevectors, and the tunnelling between branches was added."], "known_error": "This method missed our pass mark against measurements at 300 K. For 11 impurities that give few free carriers, r²SCAN's added thermal resistivity is typically off by a factor of 1.6, either way, where the mark was 1.5. The worst three are off by 2.5 to 3, and the conductivity itself typically by 22%. Of 21 pairs of their samples that differ clearly, 15 are in the right order. A twelfth impurity gave no result. It's much worse for dopants that give free carriers. For five in Si, 3C-SiC and GaN, the measured added resistivity is typically four times r²SCAN's, and can be far more, probably because the carriers' own scattering is left out. So these values aren't those of a crystal with that many free carriers. The change in the force constants is cut off beyond the nearest atoms, in every method alike. Against r²SCAN's own forces for a frozen sound wave, on ten dopants, that put the bonds' part of the scattering off by about 10% in the middle of the acoustic band, and by a typical factor of 1.5 (2.7 at worst) at the lowest frequencies tested, either way. Against published calculations of 12 defects, r²SCAN's added resistivity is within 40% for nine. For three shallow dopants it's about two to four times smaller than theirs, which we haven't explained."}, "results": {"r²SCAN": {"mean_conductivity_at_300_K_without_free_carriers_W_per_m_K": {"pure": 128, "1e17 per cm³": 126, "1e18 per cm³": 113, "1e19 per cm³": 72.9, "1e20 per cm³": 30.4, "1e21 per cm³": 11.4}, "defects_per_cm3_that_lower_it_by": {"a tenth": 7.8e+17, "half": 1.5e+19}, "with_1e20_defects_per_cm3": {"fall_at_300_K_percent": 76, "added_thermal_resistivity_at_300_K_m_K_per_kW": 25, "conductivity_at_300_K_with_part_of_the_scattering_W_per_m_K": {"the change of mass alone": 55.4, "the change of the bonds alone": 37.2}, "other_conductivities_W_per_m_K": {"at 200 K": {"pure": 194, "with_defects": 42.4}, "at 400 K": {"pure": 95.0, "with_defects": 25.1}, "at 600 K": {"pure": 61.1, "with_defects": 19.4}, "with boundaries that limit free paths to 20 nm, at 300 K": {"pure": 10.5, "with_defects": 6.5}, "with boundaries that limit free paths to 100 nm, at 300 K": {"pure": 29.5, "with_defects": 11.3}, "with boundaries that limit free paths to 1000 nm, at 300 K": {"pure": 73.1, "with_defects": 16.2}}, "below_which_half_of_the_heat_is_carried_by_relaxation_times_at_300_K": {"frequency_THz": {"pure": 2.1}, "free_path_nm": {"pure": 780}}, "mean_scattering_rates_of_phonons_at_300_K_per_ns": {"0.5 THz": {"by_their_mass_alone": 0.017, "in_the_pure_crystal": 0.74}, "1 THz": {"by_their_mass_alone": 0.35, "in_the_pure_crystal": 1.9}, "1.5 THz": {"by_their_mass_alone": 2.9, "in_the_pure_crystal": 2.6}, "2 THz": {"by_their_mass_alone": 29, "in_the_pure_crystal": 4.0}, "3 THz": {"by_their_mass_alone": 56, "in_the_pure_crystal": 22}, "4 THz": {"by_their_mass_alone": 33, "in_the_pure_crystal": 33}}}, "lowest_resonance": {"frequency_THz": 1.3}, "the_guest's_neighbours": [{"to": "2 Si", "distance_Å": 2.67, "stretching_constant_eV_per_Å2": 6.6}, {"to": "2 Si", "distance_Å": 2.82, "stretching_constant_eV_per_Å2": 5.2}], "Ge's_neighbours_in_the_pure_crystal": [{"to": "4 Si", "distance_Å": 2.4, "stretching_constant_eV_per_Å2": 7.3}], "principal_stiffnesses_against_moving_that_atom_alone_eV_per_Å2": {"Er": [4.7, 7.3, 14.3], "Ge in the pure crystal": [12.7, 12.7, 12.7]}}, "HSE06": {"mean_conductivity_at_300_K_without_free_carriers_W_per_m_K": {"pure": 133, "1e17 per cm³": 131, "1e18 per cm³": 118, "1e19 per cm³": 75.9, "1e20 per cm³": 32.0, "1e21 per cm³": 12.1}, "defects_per_cm3_that_lower_it_by": {"a tenth": 8e+17, "half": 1.5e+19}, "with_1e20_defects_per_cm3": {"fall_at_300_K_percent": 76, "added_thermal_resistivity_at_300_K_m_K_per_kW": 24, "conductivity_at_300_K_with_part_of_the_scattering_W_per_m_K": {"the change of mass alone": 58.8, "the change of the bonds alone": 39.4}, "other_conductivities_W_per_m_K": {"at 200 K": {"pure": 203, "with_defects": 45.1}, "at 400 K": {"pure": 99.5, "with_defects": 26.3}, "at 600 K": {"pure": 64.4, "with_defects": 20.3}, "with boundaries that limit free paths to 20 nm, at 300 K": {"pure": 10.7, "with_defects": 6.56}, "with boundaries that limit free paths to 100 nm, at 300 K": {"pure": 30.5, "with_defects": 11.3}, "with boundaries that limit free paths to 1000 nm, at 300 K": {"pure": 75.5, "with_defects": 16.3}}, "below_which_half_of_the_heat_is_carried_by_relaxation_times_at_300_K": {"frequency_THz": {"pure": 2.2}, "free_path_nm": {"pure": 810}}, "mean_scattering_rates_of_phonons_at_300_K_per_ns": {"0.5 THz": {"by_their_mass_alone": 0.017, "in_the_pure_crystal": 0.68}, "1 THz": {"by_their_mass_alone": 0.34, "in_the_pure_crystal": 1.9}, "1.5 THz": {"in_the_pure_crystal": 2.6}, "2 THz": {"by_their_mass_alone": 27, "in_the_pure_crystal": 3.8}, "3 THz": {"by_their_mass_alone": 56, "in_the_pure_crystal": 22}, "4 THz": {"by_their_mass_alone": 32, "in_the_pure_crystal": 30}}}, "lowest_resonance": {"frequency_THz": 1.3}, "the_guest's_neighbours": [{"to": "2 Si", "distance_Å": 2.67, "stretching_constant_eV_per_Å2": 6.3}, {"to": "2 Si", "distance_Å": 2.83, "stretching_constant_eV_per_Å2": 5.1}], "Ge's_neighbours_in_the_pure_crystal": [{"to": "4 Si", "distance_Å": 2.4, "stretching_constant_eV_per_Å2": 7.7}], "principal_stiffnesses_against_moving_that_atom_alone_eV_per_Å2": {"Er": [4.9, 7.5, 13.9], "Ge in the pure crystal": [13.1, 13.1, 13.1]}}, "PBEsol": {"no_result": "Relaxed in PBEsol with one k-point, it left r²SCAN's structure, so it was relaxed again with 4 symmetric ones. Its force constants, which have one k-point, then leave a distortion unstable, along which it gains under 1 meV with the symmetric ones. So that is probably the single k-point's doing, and no harmonic scattering rates can be given."}}, "structure": {"host": {"cell_in_Å": {"r²SCAN": {"a": 5.553}, "HSE06": {"a": 5.546}, "PBEsol": {"a": 5.56}}, "sites_in_r²SCAN": [["Ge", "4a", 0.0, 0.0, 0.0], ["Si", "4c", 0.25, 0.25, 0.25]], "starting_structure": "a calculated one from the Materials Project"}, "the_guest's_place_in_r²SCAN_as_fractions_of_the_cell": [0.0, 0.85, 0.0], "nearby_atoms_in_r²SCAN_in_Å_from_the_guest_with_x_along_a_and_y_in_the_plane_of_a_and_b": [["Er", 0.0, 0.0, 0.0], ["Si", -1.8, -0.79, 1.8], ["Si", 1.8, -0.79, -1.8], ["Si", 1.33, 2.11, 1.33], ["Si", -1.33, 2.11, -1.33], ["Ge", -2.84, -1.96, -0.01], ["Ge", 0.01, -1.96, 2.84], ["Ge", 2.84, -1.96, 0.01], ["Ge", -0.01, -1.96, -2.84], ["Si", 1.37, -3.33, 1.37], ["Si", -1.37, -3.33, -1.37], ["Ge", -2.78, 0.87, -2.78], ["Ge", 2.78, 0.87, 2.78], ["Ge", 2.91, 0.95, -2.91], ["Ge", -2.91, 0.95, 2.91]]}, "notes": {"on all the methods": ["These values are for this defect alone, spread at random, with no clusters or precipitates. The higher concentrations may be far more than the crystal can dissolve.", "A charged defect comes with free carriers or with other defects that balance its charge, and their own scattering is left out, as is any heat that carriers conduct. For a shallow dopant, the free carriers can scatter more than the dopant does.", "The 4f electrons of Er are held in the core, as many as Er³⁺ has.", "In r²SCAN the guest has moved 0.8 Å off the site of the Ge that it replaces, so it isn't a plain substitution.", "Spin–orbit coupling is left out.", "In r²SCAN, the added resistivity at 1e20 per cm³ changes by 1.9% without the finest mesh of wavevectors, by relaxation times, and by 1.2% if the second neighbours' own force constants come from the strain alone.", "In the small supercell, one k-point leaves a force of up to 0.25 eV/Å in r²SCAN on the structure that was relaxed with several. So the defect feels its periodic images strongly there, and the other methods' differences from r²SCAN are less sure.", "The real material's atoms are disordered, which scatters phonons strongly. This ordered model conducts much better, so a defect lowers its conductivity by a larger share.", "The pure crystal's own force constants and scattering rates were calculated once beforehand, in 105 core-hours, which the runs below leave out.", "VASP prints its BRMIX warning once in a charged cell's first, rough run, since that starts from neutral atoms' density. That one is harmless."], "on r²SCAN": ["Its highest filled level lies only 0.31 eV below the lowest empty one of that spin. The force constants are sensitive to that gap, and phonons may also scatter by exciting the electrons, which is left out.", "Left free, it lost some of the symmetry of r²SCAN's structure in the small supercell, but gained only 8 meV by that. The single k-point lacks that symmetry too and is the likely cause, so it was relaxed again with the symmetry held, and that is the structure used."], "on HSE06": ["An atom beside the defect is held so loosely that it would move by 0.15 Å (root mean square) along its softest direction at 300 K, against 0.08 Å in the pure crystal. Harmonic force constants describe that poorly, so these values are rough.", "Left free, it lost some of the symmetry of r²SCAN's structure in the small supercell, but gained under 1 meV by that. The single k-point lacks that symmetry too and is the likely cause, so it was relaxed again with the symmetry held, and that is the structure used."]}, "run_times": ["r²SCAN relaxation in VASP, 3 runs (64 to 216 atoms): 379 to 1,743 s each on 32 vCPUs (AMD EPYC, Intel Xeon).", "r²SCAN relaxation in VASP (64 atoms): 54 s on 16 vCPUs (AMD EPYC).", "r²SCAN force constants in VASP (64 atoms): 1,665 s on 16 vCPUs (AMD EPYC).", "the change in the force constants, and the supercell's stability, 6 runs: 1 to 2 s each on 4 vCPUs (AMD EPYC, Intel Xeon).", "r²SCAN force constants in VASP, 5 runs (216 atoms): 812 to 1,490 s each on 32 vCPUs (AMD EPYC, Intel Xeon).", "the change in the force constants, matched between the supercells, 2 runs: 1 s each on 4 vCPUs (Intel Xeon).", "the T-matrix, and the Boltzmann equation in phono3py, 2 runs: 345 to 360 s each on 16 vCPUs (AMD EPYC).", "the scattering's phase shifts, for any resonances, 2 runs: 64 to 76 s each on 16 vCPUs (AMD EPYC, Intel Xeon).", "HSE06 relaxation in VASP, 3 runs (64 atoms): 216 to 2,355 s each on 16 vCPUs (AMD EPYC, Intel Xeon).", "HSE06 force constants in VASP, 2 runs (64 atoms): 889 to 13,873 s each on 16 vCPUs (AMD EPYC).", "PBEsol relaxation in VASP, 5 runs (64 atoms): 37 to 376 s each on 16 vCPUs (AMD EPYC, Intel Xeon).", "PBEsol force constants in VASP, 3 runs (64 atoms): 324 to 951 s each on 16 vCPUs (AMD EPYC, Intel Xeon).", "PBEsol relaxation in VASP, 3 runs (64 atoms): 185 to 532 s each on 32 vCPUs (AMD EPYC)."]}